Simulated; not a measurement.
{"formula": "Rb4LiMn3Br12", "space_group": "Im-3m", "property": "magnetic ordering temperature, exchange couplings and magnons", "method": {"name": "r²SCAN linear response, with a classical Monte Carlo", "program": "The DFT code and UppASD 6.0.2"}, "notes": ["The spins are turned slightly, with all the electrons free to relax, and the energy is mapped on E = −Σ J e·e over pairs of unit vectors, so a positive J favours parallel spins.", "The response leaves out the U with which the crystal was relaxed.", "The Curie–Weiss temperature is much rougher than an ordering temperature, and can have the wrong sign where couplings compete.", "A coupling's neighbours are the number of such pairs that an atom of its first site has, on average.", "The remaining notes are on the crystal's structure and ground state.", "r²SCAN+U+rVV10 can choose the wrong magnetic order, or give one to a crystal that really has none."], "caution": "Some of these results are doubtful; see the notes after them.", "values": {"curie_temperature_K": 154, "mean_field_temperature_K": 262, "curie_weiss_temperature_K": 262, "model_keeps_the_order": true, "magnon_bandwidth_meV": 61, "mean_spins_with_what_they_induce_μB": {"Mn": 4.67}, "chief_couplings": [{"pair": "Mn–Mn", "distance_Å": 5.28, "neighbours": 4, "J_meV": 17.1}, {"pair": "Mn–Mn", "distance_Å": 7.47, "neighbours": 8, "J_meV": 1.9}, {"pair": "Mn–Mn", "distance_Å": 10.57, "neighbours": 4, "J_meV": -4.6}, {"pair": "Mn–Mn", "distance_Å": 10.57, "neighbours": 2, "J_meV": 0.1}]}, "structure": {"cell": {"a": 10.57}, "sites": [["Rb", "8c", 0.25, 0.25, 0.25], ["Li", "2a", 0, 0, 0], ["Mn", "6b", 0, 0.5, 0.5], ["Br", "12d", 0.25, 0, 0.5], ["Br", "12e", 0.2562, 0, 0]], "relaxed_in": "r²SCAN+U+rVV10 (U = 1.7 eV on Mn)", "starting_structure": "a calculated one from the Alexandria database"}, "ground_state": {"method": "r²SCAN+U+rVV10", "program": "dft", "energy_above_hull_meV_per_atom": 22, "magnetic_order": "ferromagnetic"}, "notes_on_the_results": {"notes": ["An oxide or a halide without a gap is often a false metal, whose couplings can be far from the real crystal's.", "In this calculation it is a metal.", "All of one atom's couplings add up to: Mn +67.8 meV. The model fades them out between 12 and 24 Å, and each sum is of the faded ones, though the chief couplings are given whole.", "In the model this order is stable against every small turn, so no spiral, canting or other order lies lower.", "The magnons are from linear spin-wave theory without anisotropy, and the stiffness D of ħω = Dq² is 86 meV Å². That is an exchange stiffness A of 0.82 pJ/m. But the long waves depend too much on distant couplings for that to be given as a value. The higher magnons would be broadened by the electrons' spin flips.", "The response is on a k-mesh of 216 points, with a smearing of 0.1 eV.", "A metal's distant couplings converge slowly. In our test on 142 metals of up to 16 atoms, by the force theorem, a k-mesh 1.5 times as fine, with the couplings faded out by 36 Å, changed the mean-field temperature by a median 1%. It changed those stiffnesses and magnon speeds that we would give as values by a median 3%, and one in ten by over 14%, and it reversed the order's stability against small turns in 9 of the metals.", "The remaining notes are on the crystal's structure and ground state.", "The ground state's Fermi level lies about 0.3 eV below a gap of about 2.9 eV, with 1 hole between them for every 20 atoms. A functional without exact exchange, or a high symmetry, can spread out a carrier that the real crystal traps.", "The crystal comes out as a metal with its U, which suits insulators: a U favours moments, and an order of charges or orbitals that would open a gap can be missed."]}, "run_times": {"this_property": ["r²SCAN single point (20 atoms, 3×3×3 k-mesh, spin-polarised, light settings): 50 s on 4 vCPUs (Intel Xeon).", "r²SCAN single point with exchange couplings (20 atoms, 6×6×6 k-mesh, spin-polarised): 4.5 min on 8 vCPUs (Intel Xeon).", "UppASD, classical Heisenberg Monte Carlo temperature scan with the model's ground state and spin waves (3 spins and 444 couplings per cell, supercells of some thousands of spins): 1.7 min on 2 vCPUs (Intel Xeon).", "Together these used 43 vCPU-minutes."]}}